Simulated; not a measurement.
{"formula": "La4IrTe3", "space_group": "P2/c", "property": "band gap", "method": {"name": "HSE06, without phonons or spin–orbit coupling", "program": "dft", "known_error": "In our tests HSE06 left no gap in two magnets that are measured to have one of about 1 eV or more."}, "notes": ["The calculation keeps the crystal's symmetry, so it could miss a gap that needs orbitals or charges to order, or atoms to pair."], "caution": "The crystal's structure or ground state is in some doubt; see the notes after the results.", "structure": {"cell": {"a": 7.986, "b": 9.138, "c": 7.617, "beta": 108.96}, "sites": [["La", "4g", 0.2085, 0.1117, 0.0157], ["La", "4g", 0.234, 0.347, 0.4785], ["Ir", "2e", 0, 0.1244, 0.25], ["Te", "2e", 0, 0.6177, 0.25], ["Te", "2f", 0.5, 0.3842, 0.25], ["Te", "2f", 0.5, 0.8785, 0.25]], "relaxed_in": "r²SCAN+rVV10", "starting_structure": "a guess, made by putting other elements into another crystal's structure, and relaxing or resizing it with learned potentials"}, "values": {"band_gap_eV": 0.0}, "ground_state": {"method": "r²SCAN+rVV10", "program": "dft", "energy_above_hull_meV_per_atom": 6, "band_gap_eV": 0.0, "band_gap_with_spin_orbit_eV": 0.0, "magnetic_order": "ferromagnetic", "kind_of_order_is_decided_in_this_method": false}, "notes_on_the_results": {"notes": ["Neither spin has a gap at the Fermi level in HSE06.", "The remaining notes are on the crystal's structure and ground state.", "Learned potentials relaxed some other structures of this formula and put them higher, and DFT didn't calculate them, so one may still be lower.", "The magnetic order is undecided, since a rougher run with opposed spins, which are slight within the atomic spheres, ended near or below parallel spins and wasn't followed up. DFT often gives a metal weak moments that the real one lacks, so this one's may not be real."]}, "run_times": {"this_property": ["HSE06 single point with band energies (16 atoms, 36 k-points, bands at 15 k-points, spin-polarised): 2.8 min on 32 vCPUs (Intel Xeon).", "PBEsol+U single point (16 atoms, 6 k-points, spin-polarised): 22 s on 4 vCPUs (Intel Xeon).", "HSE06 single point (16 atoms, 36 k-points, spin-polarised): 2.2 min on 32 vCPUs (Intel Xeon).", "Together these used 2.7 vCPU-hours."]}}